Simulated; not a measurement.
{"film": "amorphous SiO₂ of low density", "guest": "Re", "charge": "0", "method": "Plane-wave PAW DFT in our DFT code, at Γ, in fixed periodic cells with one added atom of the guest. Many starts were proposed by a learned potential, and r²SCAN found every structure here, with a cutoff of 330 eV, coarse grids and a held total spin. Energies are single points at those structures, with a free spin and the program's search for lower electronic states, in r²SCAN, r²SCAN+rVV10 and PBEsol at 570 eV, and in HSE06 and DD-PBE0 at 510 eV. (The cutoffs are smooth, and the program's warnings quote their upper ends, 10% higher.) Another method may prefer another site, spin or path than r²SCAN's. DD-PBE0 is PBE0 with 1/ε∞ of exact exchange, here 0.51. A full shell with a wide gap was tested for a magnetic state only in r²SCAN. There is no spin–orbit coupling, and no thermal or zero-point term. A cell's highest filled and lowest empty Kohn–Sham levels are given where they lie at the guest, shifted for its images, which can put them outside the gap.", "cells": "The film is modelled by 5 periodic cells, with no surface, which were chosen from 12 for a low energy and a wide gap. Each was built from chosen groups, with no dangling bond, by Wooten, Winer and Weaire's bond switching on our own rough springs, at a chosen 1.8 g/cm³, so its chemistry is assumed, and a deposited film has more defects. The learned potential PET-MAD-S 1.6 then relaxed each, with or without a brief anneal, and kept whichever of 60 or more local disturbances lowered it, and r²SCAN+rVV10 relaxed it to zero stress. This record uses 2 of them.", "check_against_measurements": "This film and charge haven't been checked. In the method's main check, which it missed, singly charged ions' barriers in SiO₂ and As₂Se₃ were about a quarter too low. Six looser comparisons were from 56% too low to 31% too high, and four disputed or doubtful measurements were missed by factors of 2 to 9.", "known_errors": "Cells' barriers scatter by a median 21% of their mean. A missed chain leaves a barrier too high, and a missed site too low. Searched twice as hard from another seed, 11 barriers under 2.8 eV moved by a mean of 7% (37% at worst). Higher ones are usually too high: 11 moved by a mean of 12% (39% at worst), mostly downwards. The RPA, at r²SCAN's structures, differed from 113 full shells' barriers by a mean of 4%, and VASP's r²SCAN from 14 barriers by 1%. In cells four times as large, 9 barriers at charge +1 moved by a mean of 1.4%, and 3 other saddles weren't found again. Real films have rarer and deeper traps, and other defects, than a few small cells do.", "film_alone": {"atoms_in_a_cell": {"Si": 36, "O": 72}, "density_g_per_cm3": 1.97, "r²SCAN_permittivity_at_Γ_as_a_median_of_three_cells": {"static": 3.31, "optical": 1.98}, "gap_at_Γ_eV": {"r²SCAN": 6.48, "r²SCAN+rVV10": 6.36, "PBEsol": 5.73, "HSE06": 7.53, "DD-PBE0": 10.99}}, "definitions": "A cell's barrier is the highest top on the lowest chain of hops found that takes the guest from its lowest site to a site at least 10 Å away, and counts from the lowest site. The search, in r²SCAN, pulled the guest from the low sites in many directions, ran elastic bands between some of them, converged the saddles that mattered, and relaxed to both sides of each. The other methods were run only at the first site and r²SCAN's one or two highest tops, so they can miss their own highest. It's that atom's own barrier, with no field and no other defect. The charge is the whole cell's, and the barrier has no correction for its images. The film's strain energy is that of its atoms as they stand, with the guest taken away, over the untouched film. Its lasting change compares the last site with the first, each emptied and relaxed. Two of the film's atoms count as bonded up to 0.33 Å over their covalent radii's sum, unless both are Si, Ge, B or P and they share two or more N, O or C neighbours. A bond is listed as broken or made only if their distance also changes by over 0.5 Å, and a metal's contacts with metals, Si or Ge aren't listed.", "this_charge's_mean_energy_over_the_stablest_at_mid-gap_eV": {"r²SCAN": 0.0, "HSE06": 0.05}, "methods_spread_percent_of_r²SCAN's": 33, "methods_agree_on_the_cells'_order": false, "rates": {"about": "log₁₀ of the rate a second of such a move, from each method's mean barrier, with an assumed prefactor of 10¹³ a second, no field, and the film and the charge unchanged. An error of 0.2 eV is 1.5 powers of ten at 400 °C.", "100 °C": {"r²SCAN": -12.4, "r²SCAN+rVV10": -12.4, "PBEsol": -16.2, "HSE06": -10.5, "DD-PBE0": -7.8, "r²SCAN's_slowest_and_fastest_cells": [-14.4, -10.4]}, "400 °C": {"r²SCAN": -1.1, "r²SCAN+rVV10": -1.1, "PBEsol": -3.2, "HSE06": 0.0, "DD-PBE0": 1.5, "r²SCAN's_slowest_and_fastest_cells": [-2.2, 0.0]}}, "by_cell": {"cell 1": {"search": "9 paths that a learned potential proposed, 332 pulls (55 of them drawing together atoms of the film that had lost a bond) and 5 bands met 163 sites and 37 converged saddles, in 11,968 force calls, of which the last 7,072 gained little or nothing.", "r²SCAN": {"first_site": {"film's_bonds_changed": {"broken": {"Si–O": 2}, "made": {"Si–Si": 1}}, "neighbours_Å": "O 1.85, O 1.92, Si 2.42, Si 2.44", "guest's_Bader_charge_e": 0.46, "cell's_moment_μB": 1.0, "guest's_Hirshfeld_moment_μB": 0.66, "highest_filled_level": {"over_the_film's_valence_edge_eV": 2.44, "share_on_the_guest": 0.55}, "lowest_empty_level": {"over_the_film's_valence_edge_eV": 4.11, "share_on_the_guest": 0.58}, "film's_strain_energy_eV": 9.84, "atoms_within_3.6_Å_of_the_guest_xyz": "O -1.26 1.12 -0.76; O 1.86 -0.46 0.13; Si 0.18 -0.31 2.40; Si -1.73 -1.30 1.13; O -1.19 -1.18 2.70; Si 3.08 0.50 0.62; O -1.62 -2.81 0.49; O 1.45 -1.29 2.71; Si -2.42 2.24 -0.50; O 2.48 1.62 1.66; O 0.50 0.98 3.33; O -3.27 -0.81 1.26"}, "highest_top": {"distance_from_the_lowest_site_Å": 1.9, "film's_bonds_changed_since_then": {"broken": {"Si–Si": 1}, "made": {"Si–O": 2}}, "neighbours_Å": "O 2.18", "guest's_Bader_charge_e": 0.14, "cell's_moment_μB": 5.0, "guest's_Hirshfeld_moment_μB": 4.79, "highest_filled_level": {"over_the_film's_valence_edge_eV": 4.27, "share_on_the_guest": 0.71}, "lowest_empty_level": {"over_the_film's_valence_edge_eV": 5.89, "share_on_the_guest": 0.77}, "film's_strain_energy_eV": 0.28, "atoms_within_3.6_Å_of_the_guest_xyz": "O -1.73 0.41 1.26; Si -1.60 -0.89 2.34; O -1.33 -2.42 1.85; Si -2.43 1.94 1.38; O -1.82 2.94 0.27; O -0.57 -0.38 3.46; O 2.05 -0.39 2.91"}, "hops": [{"top_eV": 1.57, "neighbours_at_the_top_Å": "O 1.83, Si 2.34", "next_site_eV": 0.63, "neighbours_there_Å": "O 1.88, Si 2.32", "guest_moves_Å": 2.6, "film's_largest_move_Å": 1.7, "lesser_sites_passed": 1}, {"top_eV": 2.03, "neighbours_at_the_top_Å": "O 2.18", "next_site_eV": 1.37, "neighbours_there_Å": "none (the nearest is O at 3.63)", "guest_moves_Å": 5.9, "film's_largest_move_Å": 1.1, "lesser_sites_passed": 5}, {"top_eV": 1.76, "neighbours_at_the_top_Å": "O 2.56", "next_site_eV": 1.42, "neighbours_there_Å": "none (the nearest is O at 3.82)", "guest_moves_Å": 10.9, "film's_largest_move_Å": 0.0, "lesser_sites_passed": 6}], "film's_bonds_changed_at_the_end": {"broken": {"Si–Si": 1}, "made": {"Si–O": 2}}, "lasting_change_in_the_film_eV": 0.0}}, "cell 2": {"search": "12 paths that a learned potential proposed, 200 pulls (18 of them drawing together atoms of the film that had lost a bond) and 14 bands met 118 sites and 32 converged saddles, in 9,378 force calls, of which the last 3,763 gained little or nothing.", "r²SCAN": {"lowest_site": {"film's_bonds_changed": {"broken": {"Si–O": 1}}, "neighbours_Å": "O 1.91, O 2.26, Si 2.32", "guest's_Bader_charge_e": 0.34, "cell's_moment_μB": 3.0, "guest's_Hirshfeld_moment_μB": 2.51, "highest_filled_level": {"over_the_film's_valence_edge_eV": 3.88, "share_on_the_guest": 0.78}, "lowest_empty_level": {"over_the_film's_valence_edge_eV": 5.33, "share_on_the_guest": 0.65}, "film's_strain_energy_eV": 5.12, "atoms_within_3.6_Å_of_the_guest_xyz": "O -0.52 -1.06 -1.50; O 0.76 1.41 1.59; Si 2.21 -0.72 -0.06; O 0.35 -2.78 1.30; O 0.43 2.02 -2.42; O 2.90 -0.22 1.36; O -0.11 3.27 -0.01; Si 2.43 1.23 1.83; O -2.62 1.85 0.70; Si 0.14 -1.70 -2.81; O 3.08 -0.06 -1.27; Si 0.10 2.95 1.56; Si -0.56 2.99 -1.57; O 2.51 -2.33 -0.09; O -2.03 2.35 -1.75"}, "highest_top": {"distance_from_the_lowest_site_Å": 4.4, "film's_bonds_changed_since_then": {"made": {"Si–O": 1}}, "neighbours_Å": "O 2.05, O 2.26", "guest's_Bader_charge_e": 0.29, "cell's_moment_μB": 3.0, "guest's_Hirshfeld_moment_μB": 2.73, "highest_filled_level": {"over_the_film's_valence_edge_eV": 3.11, "share_on_the_guest": 0.61}, "lowest_empty_level": {"over_the_film's_valence_edge_eV": 4.97, "share_on_the_guest": 0.76}, "film's_strain_energy_eV": 2.56, "atoms_within_3.6_Å_of_the_guest_xyz": "O -2.00 -0.30 0.34; O 2.24 0.23 0.20; Si -1.45 -0.63 1.94; Si -1.85 -1.08 -1.34; O 1.56 -2.13 1.16; O -0.52 0.25 2.97; O -0.25 2.07 -2.34; Si 2.69 -1.00 1.28; O -2.17 0.23 -2.29; O -0.96 -2.19 2.13; O -1.09 -2.20 -2.34; O -0.20 3.38 -0.11; Si -1.03 0.93 -3.19"}, "hops": [{"top_eV": 0.97, "neighbours_at_the_top_Å": "O 1.93, O 2.12, Si 2.44, Si 2.44", "next_site_eV": 0.81, "neighbours_there_Å": "O 1.97, O 2.01, Si 2.47, Si 2.48, O 2.65", "guest_moves_Å": 0.8, "film's_largest_move_Å": 1.4}, {"top_eV": 1.36, "neighbours_at_the_top_Å": "O 1.89, Si 2.32", "next_site_eV": 0.54, "neighbours_there_Å": "O 1.92, O 2.32, Si 2.38, O 2.53", "guest_moves_Å": 2.4, "film's_largest_move_Å": 1.2, "lesser_sites_passed": 3}, {"top_eV": 1.73, "neighbours_at_the_top_Å": "O 2.05, O 2.26", "next_site_eV": 0.36, "neighbours_there_Å": "O 1.92, Si 2.34, O 2.37, O 2.56", "guest_moves_Å": 2.8, "film's_largest_move_Å": 1.2, "lesser_sites_passed": 6}, {"top_eV": 1.43, "neighbours_at_the_top_Å": "Si 3.10", "next_site_eV": 1.26, "neighbours_there_Å": "O 1.88, Si 2.33, O 2.60", "guest_moves_Å": 9.0, "film's_largest_move_Å": 1.2, "lesser_sites_passed": 7}], "film's_bonds_changed_at_the_end": {"broken": {"Si–O": 1}, "made": {"Si–O": 1}}, "lasting_change_in_the_film_eV": 0.0}}}, "doubts": ["Some of these results are doubtful; see the notes after them."], "notes_on_the_results": {"doubts": ["At the lowest site in cell 1, the state in HSE06 and DD-PBE0 has a moment of about 3 μB, but the structure was found with 1.", "At the lowest site in cell 1, the program questions the state or energy in PBEsol (changed_orbitals).", "At the highest top in cell 1, the state in r²SCAN, r²SCAN+rVV10, PBEsol, HSE06 and DD-PBE0 has a moment of about 5 μB, but the structure was found with 1.", "In cell 1 the single points put the barrier far from the search's own, so an electronic state probably differs.", "In cell 2 the single points put the barrier far from the search's own, so an electronic state probably differs.", "In the single step over the highest top in cell 2, one of the film's atoms moves 1.6 Å, and the guest only 0.2 Å. That may be what frees the guest, or a lower chain may avoid it."]}, "run_times": ["further relaxations at one charge, in r²SCAN at the searches' cutoff, in our DFT code, 2 runs (109 atoms): 216 to 235 s each on one H100.", "a stretch of the search for hops, in r²SCAN at the searches' cutoff, in our DFT code, 5 runs (109 atoms): 572 to 4,217 s each on one H100.", "searches for saddles and their ends with a learned potential, and not DFT, 4 runs (109 atoms): 453 to 518 s each on one shared H100.", "saddles from proposed paths, in r²SCAN at the searches' cutoff, in our DFT code, 2 runs (109 atoms): 658 to 850 s each on one H100.", "single points in r²SCAN, with the search for lower states, in our DFT code, 5 runs (108 to 109 atoms): 231 to 1,390 s each on 8 vCPUs (AMD EPYC 9755).", "single points in r²SCAN, then r²SCAN+rVV10, then PBEsol, with the search for lower states, in our DFT code, 4 runs (109 atoms): 308 to 574 s each on 8 vCPUs (AMD EPYC 9755).", "single points in HSE06, then DD-PBE0, with the search for lower states, in our DFT code, 4 runs (109 atoms): 35 to 64 s each on one H100.", "relaxations of the film with the guest taken out, in r²SCAN at the searches' cutoff, in our DFT code, 2 runs (108 atoms): 158 to 309 s each on 4 vCPUs (AMD EPYC 9755)."]}